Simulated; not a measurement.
{"formula": "Al6C3N2", "space_group": "R-3m", "property": "shifts of the vibrations at Γ with pressure", "method": {"name": "harmonic modes at Γ, from force constants by perturbation theory in r²SCAN, in cells with 2% less and more volume, with the shape and atoms relaxed", "program": "The DFT code, with our own scripts for the modes and their slopes", "known_error": "In our only test on a metal, Sb, the slope was nearly twice the measured one, while in 14 insulators without moments, half of 62 measured slopes, all under 10 cm⁻¹ per GPa, were met within 0.4."}, "notes": ["A Grüneisen parameter is −d ln ν/d ln V, and a slope is that times the frequency over the bulk modulus, both at zero pressure and 0 K.", "In our tests, two codes' Grüneisen parameters differed by up to 0.15 for lines above 170 cm⁻¹, and mostly by up to 0.4 for those from 90 to 150, and none under 90 was compared. For a line near 90 cm⁻¹ that pressure softens fast, they were −5.9 and −4.4.", "The k-points can move a metal's low modes far: in our tests a denser mesh raised one by half in one metal, and made a large imaginary one real in another."], "caution": "Some of these results are doubtful; see the notes after them.", "values": {"highest_mode_slope_cm-1_per_GPa": 4.9, "highest_mode_gruneisen_parameter": 1.02, "least_gruneisen_parameter_of_modes_from_50_cm-1": null, "modes": [{"frequency_cm-1": 121, "symmetry": "Eu", "allowed_in": "infrared", "gruneisen_parameter": -0.1, "slope_cm-1_per_GPa": -0.1, "kinetic_energy_and_motion": "Al 77%, C 22%"}, {"frequency_cm-1": 150, "symmetry": "Eg", "allowed_in": "Raman", "gruneisen_parameter": 0.1, "slope_cm-1_per_GPa": 0.1, "kinetic_energy_and_motion": "Al 69%, N 30%"}, {"frequency_cm-1": 200, "symmetry": "Eu", "allowed_in": "infrared", "gruneisen_parameter": -0.24, "slope_cm-1_per_GPa": -0.3, "kinetic_energy_and_motion": "Al 74%, N 19%"}, {"frequency_cm-1": 255, "symmetry": "A2u", "allowed_in": "infrared", "gruneisen_parameter": 0.61, "slope_cm-1_per_GPa": 0.9, "kinetic_energy_and_motion": "Al 74%, C 17%"}, {"frequency_cm-1": 269, "symmetry": "A1g", "allowed_in": "Raman", "gruneisen_parameter": 1.31, "slope_cm-1_per_GPa": 2.0, "kinetic_energy_and_motion": "Al 78%"}, {"frequency_cm-1": 286, "symmetry": "Eg", "allowed_in": "Raman", "gruneisen_parameter": 0.98, "slope_cm-1_per_GPa": 1.6, "kinetic_energy_and_motion": "Al 77%, C 23%"}, {"frequency_cm-1": 293, "symmetry": "Eg", "allowed_in": "Raman", "gruneisen_parameter": 1.25, "slope_cm-1_per_GPa": 2.1, "kinetic_energy_and_motion": "Al 94%"}, {"frequency_cm-1": 395, "symmetry": "A1g", "allowed_in": "Raman", "gruneisen_parameter": 1.11, "slope_cm-1_per_GPa": 2.5, "kinetic_energy_and_motion": "Al 94%"}, {"frequency_cm-1": 455, "symmetry": "Eu", "allowed_in": "infrared", "gruneisen_parameter": 2.14, "slope_cm-1_per_GPa": 5.5, "kinetic_energy_and_motion": "N 67%, Al 32%; stretches Al–N"}, {"frequency_cm-1": 458, "symmetry": "Eg", "allowed_in": "Raman", "gruneisen_parameter": 2.09, "slope_cm-1_per_GPa": 5.4, "kinetic_energy_and_motion": "N 69%, Al 31%; stretches Al–N"}, {"frequency_cm-1": 478, "symmetry": "A2u", "allowed_in": "infrared", "gruneisen_parameter": 0.52, "slope_cm-1_per_GPa": 1.4, "kinetic_energy_and_motion": "Al 82%, C 17%"}, {"frequency_cm-1": 496, "symmetry": "Eu", "allowed_in": "infrared", "gruneisen_parameter": 2.43, "slope_cm-1_per_GPa": 6.8, "kinetic_energy_and_motion": "C 82%, Al 16%; stretches Al–C"}, {"frequency_cm-1": 553, "symmetry": "A1g", "allowed_in": "Raman", "gruneisen_parameter": 0.67, "slope_cm-1_per_GPa": 2.1, "kinetic_energy_and_motion": "Al 78%"}, {"frequency_cm-1": 614, "symmetry": "A2u", "allowed_in": "infrared", "gruneisen_parameter": 1.14, "slope_cm-1_per_GPa": 3.9, "kinetic_energy_and_motion": "C 73%, Al 26%; stretches Al–C"}, {"frequency_cm-1": 740, "symmetry": "A2u", "allowed_in": "infrared", "gruneisen_parameter": 1.05, "slope_cm-1_per_GPa": 4.4, "kinetic_energy_and_motion": "N 46%, C 30%, Al 23%; stretches Al–N and Al–C"}, {"frequency_cm-1": 791, "symmetry": "Eg", "allowed_in": "Raman", "gruneisen_parameter": 1.25, "slope_cm-1_per_GPa": 5.6, "kinetic_energy_and_motion": "C 71%, Al 29%; stretches Al–C"}, {"frequency_cm-1": 804, "symmetry": "Eu", "allowed_in": "infrared", "gruneisen_parameter": 1.26, "slope_cm-1_per_GPa": 5.7, "kinetic_energy_and_motion": "C 71%, Al 29%; stretches Al–C"}, {"frequency_cm-1": 827, "symmetry": "A1g", "allowed_in": "Raman", "gruneisen_parameter": null, "slope_cm-1_per_GPa": null, "kinetic_energy_and_motion": "N 61%, Al 31%; stretches Al–N"}, {"frequency_cm-1": 849, "symmetry": "A2u", "allowed_in": "infrared", "gruneisen_parameter": 0.88, "slope_cm-1_per_GPa": 4.2, "kinetic_energy_and_motion": "C 46%, N 31%, Al 22%; stretches Al–C"}, {"frequency_cm-1": 858, "symmetry": "A1g", "allowed_in": "Raman", "gruneisen_parameter": 1.02, "slope_cm-1_per_GPa": 4.9, "kinetic_energy_and_motion": "C 75%, Al 19%; stretches Al–C"}], "bulk_modulus_GPa": 177, "percent_change_of_axes_for_1_percent_of_volume": {"a": 0.34, "c": 0.32}}, "structure": {"cell": {"a": 3.257, "c": 40.257}, "sites": [["Al", "6c", 0, 0, 0.0873], ["Al", "6c", 0, 0, 0.1893], ["Al", "6c", 0, 0, 0.3087], ["C", "3a", 0, 0, 0], ["C", "6c", 0, 0, 0.1349], ["N", "6c", 0, 0, 0.2636]], "relaxed_in": "r²SCAN", "starting_structure": "a measured one from the Crystallography Open Database"}, "ground_state": {"method": "r²SCAN", "program": "dft", "energy_above_hull_meV_per_atom": 101, "magnetic_order": "none"}, "notes_on_the_results": {"notes": ["The line at 827 cm⁻¹ moves too unevenly on the two sides to have a single slope. Squeezing and stretching give Grüneisen parameters of 0.47 and 0.22. Any other figure for such a line is the mean of the two sides', and counts as no value.", "If it's really a metal, free electrons largely hide the infrared lines.", "A separate calculation of its harmonic spectrum, by frozen waves, found no imaginary mode at its own wavevectors.", "The remaining notes are on the crystal's structure and ground state.", "The ground state's bands, in r²SCAN, touch or overlap only slightly, and that functional can close a real gap."]}, "run_times": {"this_property": ["r²SCAN relaxation in a fixed cell, 5 runs (11 atoms, 675 k-points): from 7 s (2 steps) to 11 s (4 steps) on 16 vCPUs (AMD EPYC), summing to 44 s.", "r²SCAN DFPT Γ-point phonons with their ground state, 3 runs (11 atoms, 675 k-points): 7.3 to 16 min each on 16 vCPUs (AMD EPYC), summing to 30 min.", "Together these used 8.3 vCPU-hours."]}}